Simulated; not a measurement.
{"material": "amorphous SiO₂/largely crystalline HfO₂ with an oxide layer of 50% La and 50% W, at 10.9×10¹⁴ cations/cm²", "family": "thinner and thicker dipole layers between amorphous silica and largely crystalline hafnia", "design": {"dopant": "W", "codopant": "La", "share": 50, "cations": 12}, "added_cations_1e14_per_cm2": {"La": 5.44, "W": 5.44}, "method": "Learned potentials made this structure. NEP89 quenched the two films, and PET-MAD relaxed them, and then, with every mass set to 25 u, melted the middle of the stack at 5000 K, held it at 3200 K for 4.5 ps, cooled it to 1400 K in 9 ps and then to 100 K, and relaxed it. r²SCAN at 500 eV (PAW, Γ point, dipole correction) then relaxed it for up to 12 steps, towards 0.12 eV/Å. Atoms tagged 0 stayed where the potentials put them, and those tagged 2 moved as one body. The undoped stacks' and crystalline oxides' values were calculated beforehand in the DFT code, with the same PAW files. A threshold shift is the vacuum step of a blank, which is the same stack with a layer of HfO₂, less this stack's. The blank's layer has as many cations as this one. What HSE06 adds to the blank is taken from a blank with eight. No cell was tested for whether bonds still join the silica to the hafnia.", "check_against_measurements": "At this dose the method failed its check. With La, Al and Y, mean shifts from the blank were 0.37 V off, where predicting no shift gives 0.29, though the three came out in the measured order. From the stack with no layer, which wasn't the check's zero, they were 0.20 V off. The measured values were interpolated or scaled from other doses, and the other elements and quantities are unchecked at this one. Measured with La alone, in other stacks: −55 mV for each 10¹⁴/cm² (Suarez-Segovia et al., IEEE Electron Device Letters), and −0.35 V from a cap of unknown dose (Sato et al., VLSI Symposium 2008). No measured shift was compared for W.", "limits": "There is no silicon channel, gate metal or fixed charge, and the layer was put at the interface by hand. The potentials have no explicit long-range electrostatics. PET-MAD's energies favour large dipoles more than r²SCAN's do, so it probably exaggerates differences between layers. The slab's free faces can set its gap. The melt's height is fixed by an assumed volume for each oxide, which the added thickness mostly repeats.", "note": "This is one small glass. Its step scatters from glass to glass by 0.6 to 1.2 V, depending on the layer, so only the mean of many is a prediction. A state's shares are as the DFT code divides it among the atoms, and another division would give other shares.", "zero_of_the_shifts": "The blank only adds HfO₂ to HfO₂, which should shift nothing, yet its vacuum step lies 0.41 ± 0.05 V from that of the stack with no layer, for an unknown cause. So the zero of these shifts is unsure by about that much, and those from the blank were mostly more negative than the measured ones.", "threshold_shift_of_all_cells_V": {"mean": -0.725, "standard_error": 0.071, "cells": 125, "mean_from_the_stack_with_no_layer": -0.318}, "r2SCAN": {"vacuum_step_hafnia_less_silica_eV": -2.183, "slab_gap_eV": 2.686, "highest_filled_state_shares": {"O": 0.95, "Si": 0.03, "Hf": 0.0, "W": 0.0, "La": 0.02}, "lowest_empty_state_shares": {"O": 0.38, "Si": 0.0, "Hf": 0.05, "W": 0.56, "La": 0.0}, "threshold_shift_V": 0.746, "largest_force_left_eV_per_angstrom": 0.279, "dopants": {"La": {"effective_coordination_number": 5.25, "oxygen_bond_angstrom": 2.434, "share_of_its_oxygens_on_Si": 0.54, "share_of_its_oxygens_on_Hf": 0.25}, "W": {"effective_coordination_number": 4.64, "oxygen_bond_angstrom": 1.848, "share_of_its_oxygens_on_Si": 0.26, "share_of_its_oxygens_on_Hf": 0.37}}, "Si_O_Si_bridges": 39, "oxygens_on_one_Si": 18, "O_O_bonds": 0}, "structure_from_the_learned_potentials": {"cell_angstrom": [10.5, 10.5, 32.0], "elements": "O O O O Si O Si O O O O O Si O O Si Si Si O Si Si O O O Si O Si O O Si O O O Si O O O O O Si Si O O Si O O O O O Si Si O O O O O O Si Si O Si O O O Si Si O O Si O O Si O Hf Hf O O O O O O O O O O O O Hf O O Hf Hf O O O Hf Hf O O Hf O Hf Hf O Hf Hf Hf Hf O O Hf O Hf O O O O O O O O O O Hf O O O O Hf Hf Hf Hf O O O O Hf O Hf O O Hf O O W O O O O La La O O O O O W O O O O La O O W O W O O O O W O W O O O O La La O La O", "tags": "010011110010000101000110111100010010000011101100100010111111000110101101212112222211122112221222111211121121112222121111211121222112122222212111111111111111111111111111111111111111111", "positions_angstrom": [[7.958, 3.794, 7.771], [1.15, 8.475, 15.367], [5.118, 6.359, 5.47], [9.864, 5.05, 6.22], [3.084, 9.296, 9.834], [0.913, 3.364, 10.073], [4.444, 3.644, 10.413], [8.051, 9.88, 12.085], [9.252, 0.925, 7.922], [0.346, 1.408, 5.789], [4.255, 4.94, 11.416], [6.62, 9.999, 7.784], [1.799, 3.466, 8.733], [5.679, 4.941, 7.559], [5.818, 0.955, 5.612], [6.297, 3.703, 14.856], [1.825, 1.175, 6.466], [7.876, 6.27, 11.89], [1.164, 7.209, 6.677], [4.845, 2.131, 6.162], [5.746, 4.946, 5.927], [5.987, 3.671, 9.825], [5.446, 10.455, 15.441], [1.703, 10.051, 6.472], [3.988, 10.406, 14.788], [8.722, 7.297, 12.878], [1.33, 4.234, 14.904], [4.125, 2.328, 11.285], [5.318, 7.782, 7.8], [0.31, 5.913, 7.251], [3.46, 8.271, 6.126], [3.63, 0.843, 13.45], [8.858, 8.914, 8.951], [5.643, 9.071, 8.734], [6.348, 8.837, 10.174], [2.117, 8.838, 8.551], [7.311, 4.863, 5.462], [4.976, 3.59, 5.41], [1.847, 2.175, 7.754], [2.095, 8.552, 6.952], [9.394, 7.46, 9.574], [0.173, 7.437, 10.53], [7.539, 0.634, 9.939], [9.296, 1.217, 6.292], [9.509, 6.573, 15.267], [3.345, 3.818, 9.231], [4.357, 10.012, 9.051], [9.771, 6.56, 8.277], [8.301, 3.4, 17.148], [6.4, 3.652, 8.243], [5.002, 7.804, 6.2], [8.697, 2.614, 5.716], [9.745, 0.813, 16.77], [8.28, 0.032, 5.743], [9.973, 0.282, 10.502], [9.886, 1.218, 13.0], [6.294, 6.39, 12.323], [8.916, 0.031, 9.241], [6.832, 10.142, 11.043], [3.317, 7.942, 10.642], [6.719, 10.214, 6.147], [3.318, 1.574, 5.889], [5.481, 2.404, 7.672], [8.128, 6.781, 10.364], [9.63, 10.387, 12.087], [8.514, 4.124, 6.274], [2.872, 10.499, 10.978], [6.064, 8.851, 5.522], [4.008, 0.812, 11.848], [5.434, 3.128, 16.131], [1.253, 4.799, 7.984], [4.962, 5.593, 12.778], [6.289, 2.417, 24.766], [8.671, 9.518, 22.299], [7.754, 2.414, 26.159], [7.678, 0.955, 21.963], [2.466, 4.122, 22.758], [1.036, 5.917, 24.769], [1.036, 9.422, 24.766], [1.039, 2.42, 24.776], [9.012, 9.43, 24.568], [3.8, 7.671, 26.525], [10.267, 2.453, 21.018], [4.08, 4.68, 20.553], [10.109, 4.233, 22.945], [6.606, 4.163, 26.588], [3.763, 9.431, 24.57], [1.057, 4.096, 21.317], [4.64, 7.756, 22.773], [3.798, 4.169, 26.536], [5.176, 7.665, 25.059], [7.759, 5.914, 26.158], [5.522, 0.215, 11.774], [1.361, 7.67, 26.578], [9.014, 2.418, 24.577], [5.17, 0.667, 25.058], [9.692, 0.092, 18.567], [4.778, 9.656, 20.723], [4.951, 0.964, 18.53], [10.42, 0.67, 25.061], [4.923, 0.696, 22.971], [1.06, 0.698, 21.226], [6.0, 7.849, 20.968], [6.612, 7.665, 26.584], [3.867, 5.725, 22.476], [6.304, 0.574, 20.097], [7.759, 9.419, 26.155], [3.685, 2.386, 22.444], [10.121, 0.631, 22.878], [7.296, 9.394, 20.802], [2.508, 5.917, 26.155], [6.286, 9.416, 24.769], [2.507, 2.418, 26.163], [9.046, 4.169, 26.532], [2.221, 6.368, 21.502], [1.354, 0.667, 26.587], [10.124, 5.911, 20.911], [7.66, 7.626, 22.425], [7.702, 4.075, 21.854], [9.235, 9.291, 14.951], [9.046, 0.667, 26.533], [10.214, 7.676, 22.828], [4.994, 4.011, 22.96], [8.873, 5.995, 22.447], [6.603, 0.667, 26.584], [9.063, 8.778, 17.992], [3.796, 0.67, 26.532], [1.358, 4.171, 26.59], [10.424, 7.67, 25.056], [8.899, 2.405, 22.471], [3.695, 9.65, 22.482], [10.422, 4.167, 25.064], [5.875, 5.888, 21.648], [9.013, 5.92, 24.572], [9.05, 7.671, 26.525], [3.766, 5.915, 24.572], [2.507, 9.422, 26.153], [3.763, 2.422, 24.577], [5.171, 4.164, 25.063], [1.049, 4.156, 13.315], [6.287, 5.913, 24.773], [0.766, 7.692, 20.923], [1.68, 4.64, 19.489], [6.757, 7.358, 16.567], [7.51, 7.79, 18.042], [3.414, 7.658, 16.455], [8.429, 4.788, 12.086], [6.486, 4.172, 19.262], [6.299, 9.149, 18.448], [3.927, 9.374, 18.125], [0.653, 0.452, 14.999], [7.14, 6.865, 19.57], [0.101, 9.313, 12.788], [10.364, 4.23, 15.716], [9.995, 9.465, 20.755], [7.278, 2.493, 14.489], [6.011, 4.139, 20.888], [7.28, 4.994, 15.298], [8.767, 6.051, 17.729], [5.402, 2.356, 20.995], [2.026, 2.912, 15.556], [3.568, 2.723, 17.281], [5.323, 4.338, 13.735], [2.031, 9.221, 21.376], [8.773, 4.894, 16.379], [2.423, 0.752, 22.77], [3.022, 5.921, 19.286], [1.056, 0.44, 19.2], [2.295, 2.372, 20.912], [3.759, 6.478, 13.427], [3.632, 5.218, 17.814], [2.623, 7.399, 14.882], [2.97, 0.306, 16.048], [9.948, 7.875, 14.134], [2.129, 5.599, 15.374], [7.934, 0.954, 18.985], [1.136, 7.074, 13.468], [3.515, 8.934, 14.196], [1.941, 6.38, 11.398], [7.198, 1.184, 16.339], [1.797, 7.33, 19.087], [9.982, 3.236, 11.828], [4.361, 7.201, 19.736]]}, "structure_after_r2SCAN": {"cell_angstrom": [10.5, 10.5, 32.0], "elements": "O O O O Si O Si O O O O O Si O O Si Si Si O Si Si O O O Si O Si O O Si O O O Si O O O O O Si Si O O Si O O O O O Si Si O O O O O O Si Si O Si O O O Si Si O O Si O O Si O Hf Hf O O O O O O O O O O O O Hf O O Hf Hf O O O Hf Hf O O Hf O Hf Hf O Hf Hf Hf Hf O O Hf O Hf O O O O O O O O O O Hf O O O O Hf Hf Hf Hf O O O O Hf O Hf O O Hf O O W O O O O La La O O O O O W O O O O La O O W O W O O O O W O W O O O O La La O La O", "tags": "010011110010000101000110111100010010000011101100100010111111000110101101212112222211122112221222111211121121112222121111211121222112122222212111111111111111111111111111111111111111111", "positions_angstrom": [[7.958, 3.794, 7.771], [1.085, 8.232, 15.201], [5.118, 6.359, 5.47], [9.864, 5.05, 6.22], [3.087, 9.254, 9.817], [0.913, 3.379, 10.062], [4.436, 3.607, 10.328], [8.031, 9.845, 12.113], [9.252, 0.925, 7.922], [0.346, 1.408, 5.789], [4.239, 4.952, 11.239], [6.62, 9.999, 7.784], [1.799, 3.466, 8.733], [5.679, 4.941, 7.559], [5.818, 0.955, 5.612], [6.574, 3.35, 14.128], [1.825, 1.175, 6.466], [7.895, 6.157, 11.694], [1.164, 7.209, 6.677], [4.845, 2.131, 6.162], [5.746, 4.946, 5.927], [5.996, 3.623, 9.818], [5.744, 10.011, 14.68], [1.703, 10.051, 6.472], [4.182, 10.08, 14.449], [8.825, 7.078, 12.684], [1.524, 3.911, 14.571], [4.065, 2.308, 11.199], [5.318, 7.782, 7.8], [0.31, 5.913, 7.251], [3.46, 8.271, 6.126], [3.632, 0.715, 13.33], [8.858, 8.914, 8.951], [5.643, 9.071, 8.734], [6.361, 8.829, 10.164], [2.117, 8.838, 8.551], [7.311, 4.863, 5.462], [4.976, 3.59, 5.41], [1.847, 2.175, 7.754], [2.095, 8.552, 6.952], [9.388, 7.465, 9.541], [0.165, 7.454, 10.486], [7.566, 0.627, 9.942], [9.296, 1.217, 6.292], [9.655, 6.212, 15.05], [3.35, 3.808, 9.149], [4.357, 10.012, 9.051], [9.771, 6.56, 8.277], [8.411, 2.784, 16.497], [6.4, 3.652, 8.243], [5.002, 7.804, 6.2], [8.697, 2.614, 5.716], [9.981, 0.325, 16.208], [8.28, 0.032, 5.743], [9.972, 0.248, 10.524], [9.883, 1.008, 13.089], [6.344, 6.324, 12.18], [8.924, 0.02, 9.228], [6.837, 10.132, 11.018], [3.327, 7.886, 10.591], [6.719, 10.214, 6.147], [3.318, 1.574, 5.889], [5.481, 2.404, 7.672], [8.081, 6.784, 10.22], [9.652, 10.241, 12.075], [8.514, 4.124, 6.274], [2.827, 10.469, 10.926], [6.064, 8.851, 5.522], [3.995, 0.789, 11.732], [5.902, 2.503, 15.344], [1.253, 4.799, 7.984], [5.026, 5.501, 12.579], [6.165, 1.876, 24.102], [8.616, 8.93, 21.677], [7.629, 1.874, 25.495], [7.579, 0.459, 21.31], [2.36, 3.572, 22.098], [0.912, 5.377, 24.105], [0.912, 8.881, 24.102], [0.914, 1.88, 24.112], [8.887, 8.89, 23.904], [3.676, 7.13, 25.861], [10.188, 1.887, 20.335], [3.973, 4.108, 19.908], [10.002, 3.689, 22.271], [6.482, 3.622, 25.924], [3.639, 8.891, 23.906], [0.971, 3.564, 20.643], [4.536, 7.208, 22.161], [3.674, 3.628, 25.872], [5.052, 7.125, 24.396], [7.634, 5.373, 25.494], [5.519, 0.229, 11.692], [1.237, 7.129, 25.914], [8.89, 1.877, 23.913], [5.046, 0.127, 24.394], [9.666, -0.521, 17.913], [4.724, 9.151, 20.16], [4.871, 0.452, 18.131], [10.296, 0.13, 24.397], [4.811, 0.167, 22.334], [0.981, 0.151, 20.582], [5.926, 7.303, 20.306], [6.487, 7.124, 25.92], [3.758, 5.208, 21.809], [6.322, 0.034, 19.503], [7.634, 8.878, 25.491], [3.587, 1.848, 21.784], [10.025, 0.096, 22.23], [7.239, 8.838, 20.246], [2.384, 5.377, 25.491], [6.161, 8.876, 24.106], [2.383, 1.878, 25.499], [8.922, 3.628, 25.868], [2.077, 5.785, 20.853], [1.23, 0.127, 25.923], [10.02, 5.378, 20.253], [7.556, 7.064, 21.839], [7.621, 3.541, 21.126], [8.939, 8.892, 14.715], [8.921, 0.126, 25.869], [10.099, 7.158, 22.165], [4.883, 3.482, 22.305], [8.733, 5.437, 21.749], [6.479, 0.127, 25.92], [8.914, 8.193, 17.42], [3.672, 0.13, 25.868], [1.233, 3.631, 25.926], [10.299, 7.13, 24.392], [8.825, 1.865, 21.793], [3.608, 9.093, 21.843], [10.298, 3.626, 24.4], [5.755, 5.338, 21.035], [8.889, 5.379, 23.908], [8.926, 7.131, 25.861], [3.641, 5.374, 23.908], [2.383, 8.881, 25.489], [3.639, 1.882, 23.914], [5.046, 3.623, 24.399], [1.217, 3.907, 12.989], [6.163, 5.372, 24.109], [0.656, 7.144, 20.251], [1.599, 4.117, 18.816], [6.697, 6.622, 16.085], [7.407, 7.139, 17.547], [3.409, 7.435, 16.172], [8.433, 4.667, 11.749], [6.264, 3.585, 18.556], [6.116, 8.338, 18.066], [3.477, 9.044, 17.96], [1.149, 0.21, 14.618], [7.17, 6.205, 19.131], [0.141, 9.174, 12.742], [10.547, 3.773, 15.318], [9.928, 8.927, 20.11], [7.508, 2.312, 13.342], [5.891, 3.613, 20.225], [7.587, 4.548, 14.701], [8.758, 5.424, 17.367], [5.353, 1.844, 20.411], [2.312, 2.623, 15.167], [4.138, 2.278, 16.696], [5.398, 4.151, 13.37], [1.99, 8.644, 20.691], [8.919, 4.36, 15.955], [2.32, 0.196, 22.107], [2.923, 5.401, 18.651], [1.111, -0.281, 18.576], [2.207, 1.822, 20.257], [3.874, 6.345, 13.333], [3.69, 4.771, 17.231], [2.612, 7.134, 14.614], [3.347, 0.009, 15.822], [9.958, 7.619, 14.028], [2.156, 5.347, 15.078], [7.944, 0.315, 18.385], [1.189, 6.889, 13.225], [3.339, 8.783, 13.886], [1.915, 6.209, 11.135], [7.751, 0.602, 14.924], [1.67, 6.803, 18.444], [9.89, 3.028, 11.762], [4.187, 6.654, 19.282]]}, "run_times": ["melt and quench of 2 cells with the learned potential PET-MAD, 64 runs (183 atoms): 2,870 to 6,989 s each on 4 vCPUs (AMD EPYC, Intel Xeon).", "r²SCAN relaxation, 127 runs (183 atoms): 169 to 1,057 s each on 16 vCPUs (AMD EPYC, Intel Xeon).", "HSE06 single point, 3 runs (183 atoms): 567 to 1,254 s each on 16 vCPUs (AMD EPYC, Intel Xeon)."]}